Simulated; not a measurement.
{"material": "amorphous SiO₂/largely crystalline HfO₂ with an oxide layer of 75% Ba and 25% Pb", "family": "dipole layers between amorphous silica and largely crystalline hafnia", "design": {"dopant": "Pb", "codopant": "Ba", "share": 75}, "added_cations_1e14_per_cm2": {"Ba": 5.44, "Pb": 1.81}, "method": "Learned potentials made this structure. NEP89 quenched the two films, and PET-MAD relaxed them, and then, with every mass set to 25 u, melted the middle of the stack at 5000 K, held it at 3200 K for 4.5 ps, cooled it to 1400 K in 9 ps and then to 100 K, and relaxed it. r²SCAN at 500 eV (PAW, Γ point, dipole correction) then relaxed it for up to 12 steps, towards 0.12 eV/Å. Atoms tagged 0 stayed where the potentials put them, and those tagged 2 moved as one body. The undoped stacks' and crystalline oxides' values were calculated beforehand in the DFT code, with the same PAW files. A threshold shift is the vacuum step of a blank, which is the same stack with a layer of HfO₂, less this stack's.", "check_against_measurements": "This method missed its check: for six elements, differences between mean shifts were 0.32 V off, where 0.25 was allowed and predicting no change gives 0.44. That supports a large change's direction, and not its size. The other quantities are unchecked. No measured shift was compared for Ba. No measured shift was compared for Pb.", "limits": "There is no silicon channel, gate metal or fixed charge, and the layer was put at the interface by hand. The potentials have no explicit long-range electrostatics. PET-MAD's energies favour large dipoles more than r²SCAN's do, so it probably exaggerates differences between layers. The slab's free faces can set its gap. The melt's height is fixed by an assumed volume for each oxide, which the added thickness mostly repeats.", "note": "This is one small glass. Its step scatters from glass to glass by 0.6 to 1.2 V, depending on the layer, so only the mean of many is a prediction. A state's shares are as the DFT code divides it among the atoms, and another division would give other shares.", "zero_of_the_shifts": "The blank only adds HfO₂ to HfO₂, which should shift nothing, yet its vacuum step lies 0.26 ± 0.05 V from that of the stack with no layer, for an unknown cause. So the zero of these shifts is unsure by about that much, and those from the blank were mostly more negative than the measured ones.", "threshold_shift_of_all_cells_V": {"mean": -1.368, "standard_error": 0.085, "cells": 128, "mean_from_the_stack_with_no_layer": -1.103}, "r2SCAN": {"vacuum_step_hafnia_less_silica_eV": 0.251, "slab_gap_eV": 3.658, "highest_filled_state_shares": {"O": 0.95, "Si": 0.0, "Hf": 0.05, "Ba": 0.0, "Pb": 0.0}, "lowest_empty_state_shares": {"O": 0.44, "Si": 0.01, "Hf": 0.1, "Ba": 0.08, "Pb": 0.37}, "threshold_shift_V": -1.795, "largest_force_left_eV_per_angstrom": 0.113, "dopants": {"Ba": {"effective_coordination_number": 5.77, "oxygen_bond_angstrom": 2.717, "share_of_its_oxygens_on_Si": 0.5, "share_of_its_oxygens_on_Hf": 0.68}, "Pb": {"effective_coordination_number": 3.89, "oxygen_bond_angstrom": 2.348, "share_of_its_oxygens_on_Si": 0.22, "share_of_its_oxygens_on_Hf": 1.0}}, "Si_O_Si_bridges": 42, "oxygens_on_one_Si": 12, "O_O_bonds": 0}, "structure_from_the_learned_potentials": {"cell_angstrom": [10.5, 10.5, 30.0], "elements": "O Si Si Si O O O Si O O O O O O O Si O O Si Si O O Si O O Si O O Si O Si O Si O Si O O O Si O O O O O Si Si O O O Si O O O O Si O O Si O O O O O Si O Si O Si Si Si O O O O O Hf O Hf O O Hf Hf Hf Hf Hf O O O Hf O O O O Hf O Hf O O O O O O O O O O O O O Hf O Hf Hf O Hf Hf O O O O Hf Hf O O O Hf O O Hf O Hf Hf Hf O O O Hf O O O O Hf O O O O Ba O Ba Ba O Ba O Pb Ba Ba O Pb O O", "tags": "1110101001101010110001001000111010000111111011110110101010000101001110101111211111112121212222212212122212221221222111112111222111222211221221211111111111111111", "positions_angstrom": [[0.448, 10.389, 12.284], [6.632, 9.762, 10.507], [10.242, 6.873, 16.233], [6.634, 8.382, 7.63], [3.713, 1.914, 11.454], [3.826, 2.789, 8.944], [7.615, 0.524, 10.605], [9.465, 2.589, 8.397], [0.504, 2.255, 7.933], [0.625, 8.22, 16.498], [1.35, 8.678, 10.308], [0.215, 10.23, 7.891], [6.989, 8.588, 11.605], [9.564, 5.928, 6.21], [5.128, 10.22, 10.817], [0.152, 10.073, 6.255], [8.71, 4.687, 14.336], [7.088, 3.122, 11.106], [8.408, 1.641, 5.96], [4.251, 2.934, 7.405], [5.741, 6.997, 7.631], [2.949, 9.991, 11.964], [5.97, 5.375, 7.552], [7.142, 5.053, 6.488], [6.594, 5.671, 11.6], [5.689, 0.572, 6.222], [8.088, 7.968, 7.086], [10.138, 7.206, 8.52], [1.542, 10.065, 11.154], [0.186, 4.834, 12.633], [6.274, 4.51, 10.581], [8.391, 1.663, 7.595], [3.503, 3.193, 10.493], [6.766, 9.087, 9.072], [2.854, 0.858, 6.268], [1.548, 0.157, 5.596], [4.211, 0.313, 5.552], [1.384, 0.794, 10.102], [0.167, 7.568, 10.002], [8.781, 6.874, 12.871], [4.689, 4.222, 10.906], [8.732, 9.48, 13.163], [0.699, 6.152, 10.517], [4.683, 4.481, 7.105], [9.688, 0.287, 13.189], [8.503, 8.248, 12.117], [4.92, 6.504, 14.57], [9.342, 2.368, 9.993], [3.076, 2.492, 6.343], [8.217, 1.942, 11.067], [2.605, 5.963, 12.395], [6.43, 4.784, 8.988], [9.419, 8.244, 10.796], [9.149, 4.119, 8.001], [5.653, 6.57, 15.996], [2.651, 0.53, 7.878], [10.375, 5.446, 17.105], [9.586, 7.378, 6.987], [9.504, 0.503, 5.562], [8.792, 3.213, 5.562], [6.974, 1.133, 5.372], [2.061, 3.887, 10.818], [6.045, 9.573, 6.717], [4.282, 0.5, 12.014], [5.433, 1.809, 7.259], [8.686, 4.574, 6.507], [8.896, 1.619, 12.543], [9.664, 5.726, 13.592], [1.464, 5.224, 11.62], [1.196, 0.878, 8.512], [0.151, 6.438, 14.696], [10.424, 8.464, 6.09], [8.311, 2.674, 20.974], [3.305, 2.484, 18.746], [1.528, 2.742, 20.775], [8.299, 4.767, 17.042], [10.129, 1.243, 22.813], [3.338, 3.721, 20.431], [4.933, 10.169, 20.569], [6.431, 2.422, 18.84], [5.04, 0.979, 19.049], [7.786, 8.44, 17.635], [10.06, 9.016, 20.419], [6.721, 9.009, 20.513], [6.629, 5.022, 24.202], [2.796, 5.217, 19.215], [4.88, 8.974, 24.566], [4.906, 2.433, 20.89], [4.88, 7.606, 23.096], [6.588, 5.251, 16.141], [3.125, 3.772, 22.616], [6.629, 6.49, 22.807], [10.132, 3.771, 22.619], [10.128, 5.02, 24.204], [3.127, 1.242, 22.81], [1.483, 1.197, 19.435], [4.876, 3.725, 24.566], [1.382, 8.971, 24.568], [8.4, 7.728, 21.075], [10.128, 6.49, 22.811], [6.441, 7.562, 19.017], [1.381, 3.724, 24.578], [1.378, 0.913, 24.628], [8.379, 0.917, 24.627], [0.925, 1.769, 17.477], [8.375, 6.169, 24.625], [6.636, 3.769, 22.618], [4.88, 0.915, 24.62], [5.087, 4.96, 20.4], [4.879, 2.356, 23.095], [6.636, 9.019, 22.612], [2.925, 1.742, 16.775], [1.378, 7.605, 23.093], [1.378, 6.167, 24.625], [8.38, 7.608, 23.094], [0.195, 10.251, 16.656], [4.734, 0.879, 16.944], [6.646, 10.126, 18.602], [8.462, 2.948, 16.478], [1.262, 7.754, 20.932], [10.129, 10.268, 24.199], [3.023, 9.112, 20.507], [3.034, 0.05, 18.862], [4.59, 6.319, 17.236], [3.131, 6.491, 22.811], [6.631, 10.271, 24.198], [10.131, 9.02, 22.612], [8.691, 9.96, 16.674], [6.714, 3.681, 20.374], [8.403, 10.226, 20.545], [1.378, 2.358, 23.102], [8.381, 2.36, 23.1], [3.128, 10.267, 24.197], [8.384, 3.725, 24.577], [8.627, 7.002, 16.367], [7.917, 4.721, 19.002], [3.128, 5.02, 24.202], [6.632, 1.242, 22.808], [6.219, 8.078, 16.248], [4.881, 6.167, 24.628], [8.382, 8.974, 24.569], [4.638, 6.604, 19.32], [3.128, 9.019, 22.611], [4.776, 7.735, 21.011], [2.878, 3.374, 15.758], [2.056, 0.187, 15.836], [0.19, 3.114, 15.004], [5.086, 0.592, 13.371], [4.508, 7.392, 12.183], [6.162, 4.279, 13.747], [3.218, 7.94, 18.906], [3.57, 8.833, 16.537], [0.162, 10.222, 18.696], [2.508, 5.309, 16.906], [10.239, 5.436, 20.305], [6.888, 0.776, 15.458], [10.03, 0.651, 14.706], [8.546, 1.422, 19.012], [9.332, 7.98, 18.791], [1.355, 10.33, 20.871]]}, "structure_after_r2SCAN": {"cell_angstrom": [10.5, 10.5, 30.0], "elements": "O Si Si Si O O O Si O O O O O O O Si O O Si Si O O Si O O Si O O Si O Si O Si O Si O O O Si O O O O O Si Si O O O Si O O O O Si O O Si O O O O O Si O Si O Si Si Si O O O O O Hf O Hf O O Hf Hf Hf Hf Hf O O O Hf O O O O Hf O Hf O O O O O O O O O O O O O Hf O Hf Hf O Hf Hf O O O O Hf Hf O O O Hf O O Hf O Hf Hf Hf O O O Hf O O O O Hf O O O O Ba O Ba Ba O Ba O Pb Ba Ba O Pb O O", "tags": "1110101001101010110001001000111010000111111011110110101010000101001110101111211111112121212222212212122212221221222111112111222111222211221221211111111111111111", "positions_angstrom": [[0.366, 10.328, 12.279], [6.578, 9.711, 10.521], [9.996, 6.488, 16.174], [6.634, 8.382, 7.63], [3.698, 1.922, 11.432], [3.826, 2.789, 8.944], [7.591, 0.45, 10.616], [9.465, 2.589, 8.397], [0.504, 2.255, 7.933], [0.365, 7.844, 16.384], [1.292, 8.67, 10.323], [0.215, 10.23, 7.891], [6.886, 8.475, 11.56], [9.564, 5.928, 6.21], [5.078, 10.197, 10.801], [0.152, 10.073, 6.255], [8.441, 4.36, 14.003], [7.022, 3.035, 11.032], [8.408, 1.641, 5.96], [4.251, 2.934, 7.405], [5.741, 6.997, 7.631], [2.898, 10.013, 11.977], [5.97, 5.375, 7.552], [7.142, 5.053, 6.488], [6.595, 5.584, 11.626], [5.689, 0.572, 6.222], [8.088, 7.968, 7.086], [10.138, 7.206, 8.52], [1.488, 10.053, 11.17], [0.005, 4.675, 12.436], [6.265, 4.471, 10.576], [8.391, 1.663, 7.595], [3.474, 3.196, 10.477], [6.766, 9.087, 9.072], [2.854, 0.858, 6.268], [1.548, 0.157, 5.596], [4.211, 0.313, 5.552], [1.359, 0.779, 10.103], [0.139, 7.535, 10.016], [8.703, 6.785, 12.889], [4.652, 4.246, 10.879], [8.607, 9.388, 13.08], [0.72, 6.124, 10.468], [4.683, 4.481, 7.105], [9.567, 0.179, 13.155], [8.398, 8.118, 12.088], [4.724, 6.027, 14.43], [9.31, 2.328, 9.981], [3.076, 2.492, 6.343], [8.18, 1.882, 11.048], [2.452, 5.82, 12.469], [6.43, 4.784, 8.988], [9.345, 8.13, 10.79], [9.149, 4.119, 8.001], [5.416, 6.135, 15.867], [2.651, 0.53, 7.878], [10.115, 5.094, 17.104], [9.586, 7.378, 6.987], [9.504, 0.503, 5.562], [8.792, 3.213, 5.562], [6.974, 1.133, 5.372], [2.016, 3.848, 10.743], [6.045, 9.573, 6.717], [4.243, 0.496, 11.989], [5.433, 1.809, 7.259], [8.686, 4.574, 6.507], [8.848, 1.555, 12.519], [9.444, 5.456, 13.447], [1.358, 5.129, 11.591], [1.196, 0.878, 8.512], [-0.068, 5.95, 14.672], [10.424, 8.464, 6.09], [8.065, 2.19, 20.855], [3.066, 1.986, 18.646], [1.277, 2.261, 20.65], [8.052, 4.453, 17.048], [9.875, 0.74, 22.687], [3.092, 3.236, 20.313], [4.7, 9.67, 20.444], [6.195, 1.948, 18.701], [4.784, 0.514, 18.958], [7.518, 8.055, 17.473], [9.814, 8.525, 20.287], [6.492, 8.514, 20.39], [6.375, 4.519, 24.076], [2.556, 4.728, 19.095], [4.626, 8.471, 24.44], [4.656, 1.932, 20.759], [4.626, 7.103, 22.97], [6.368, 4.835, 16.057], [2.871, 3.269, 22.49], [6.375, 5.987, 22.681], [9.878, 3.268, 22.493], [9.874, 4.518, 24.079], [2.873, 0.74, 22.685], [1.254, 0.71, 19.323], [4.622, 3.222, 24.441], [1.128, 8.468, 24.442], [8.158, 7.233, 20.936], [9.874, 5.988, 22.686], [6.196, 7.106, 18.861], [1.127, 3.221, 24.453], [1.124, 0.41, 24.502], [8.125, 0.414, 24.501], [0.703, 1.333, 17.37], [8.121, 5.666, 24.5], [6.382, 3.266, 22.493], [4.626, 0.412, 24.494], [4.838, 4.464, 20.264], [4.625, 1.853, 22.969], [6.382, 8.516, 22.487], [2.69, 1.321, 16.652], [1.124, 7.102, 22.967], [1.124, 5.664, 24.5], [8.126, 7.105, 22.968], [-0.044, 9.892, 16.536], [4.481, 0.439, 16.849], [6.431, 9.68, 18.474], [8.28, 2.695, 16.358], [0.999, 7.256, 20.795], [9.875, 9.765, 24.073], [2.777, 8.614, 20.384], [2.8, -0.455, 18.757], [4.346, 5.876, 17.097], [2.877, 5.988, 22.685], [6.377, 9.768, 24.072], [9.877, 8.517, 22.486], [8.46, 9.565, 16.51], [6.452, 3.185, 20.27], [8.16, 9.75, 20.449], [1.124, 1.855, 22.976], [8.127, 1.857, 22.974], [2.874, 9.764, 24.072], [8.13, 3.222, 24.451], [8.376, 6.584, 16.226], [7.645, 4.296, 18.973], [2.874, 4.517, 24.077], [6.378, 0.739, 22.682], [5.96, 7.648, 16.104], [4.627, 5.665, 24.503], [8.128, 8.471, 24.443], [4.421, 6.122, 19.201], [2.874, 8.516, 22.485], [4.536, 7.231, 20.88], [2.67, 2.98, 15.677], [1.838, -0.242, 15.718], [-0.024, 2.93, 14.951], [5.074, 0.668, 13.325], [4.456, 7.119, 12.17], [5.95, 3.816, 13.67], [2.974, 7.43, 18.792], [3.324, 8.414, 16.488], [-0.096, 9.783, 18.58], [2.265, 4.924, 16.836], [10.005, 4.917, 20.227], [6.72, 0.62, 15.57], [9.851, 0.471, 14.692], [8.324, 0.942, 18.957], [9.047, 7.565, 18.628], [1.112, 9.84, 20.748]]}, "run_times": ["melt and quench of 2 cells with the learned potential PET-MAD, 64 runs (160 atoms): 2,989 to 5,808 s each on 4 vCPUs (AMD EPYC, Intel Xeon).", "r²SCAN relaxation, 128 runs (160 atoms): 133 to 1,210 s each on 16 vCPUs (AMD EPYC, Intel Xeon).", "HSE06 single point, 4 runs (160 atoms): 426 to 1,100 s each on 16 vCPUs (AMD EPYC, Intel Xeon)."]}